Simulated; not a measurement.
{"formula": "SrPuBr6", "space_group": "R-3", "property": "relaxed structure and formation energy", "method": {"name": "r²SCAN+U (U = 1 eV on Pu)", "program": "dft", "known_error": "On 18 oxides and halides of Np and Pu in our tests, each left out of the fit of its elements' energies, it missed measured formation enthalpies by 0.04 eV per atom on average, but, partly against estimated enthalpies, it put some halides 0.05 to 0.27 too low."}, "notes": ["A learned potential took the relaxation's first steps, and DFT finished it. No distortion of lower symmetry was looked for, except any that an order of spins or orbitals brings, so the crystal may be unstable against one.", "The values with spin–orbit coupling rest on a further run, with no atom moved and the spins started along c. All the others leave it out.", "The hull is built from a list of measured and predicted phases of these elements, in the same method. Most of those were relaxed by a learned potential and then loosely by DFT, which in a few left the potential's cell as it was.", "The energies of the metals with a U, and of O₂, F₂ and Cl₂, each have a shift that is fitted to measured formation enthalpies.", "The density takes Pu's mass number as 244.", "Our list of phases has no other structure of this formula, so none was compared.", "The moments on plutonium are the spins alone, without the orbital moment, which opposes the spin and is usually as large or larger. The real moments on plutonium, and their order, may be quite different, or they may vanish.", "Plutonium has no stable isotope, so this crystal is radioactive.", "The formation energy isn't corrected for spin–orbit coupling.", "In our tests on NpO₂ and PuO₂, the gap in r²SCAN+U was 0.9 to 1.4 eV too narrow (against the measured gaps in McCleskey et al., J. Appl. Phys. 113, 013515, 2013).", "r²SCAN+U can choose the wrong magnetic order, or give one to a crystal that really has none."], "caution": "Some of these results are doubtful; see the notes after them.", "values": {"formation_energy_eV_per_atom": -1.876, "energy_above_hull_meV_per_atom": 23, "band_gap_eV": 1.14, "gap_is_direct": false, "least_direct_gap_eV": 1.24, "density_g_per_cm3": 4.62, "volume_Å3_per_atom": 36.42, "magnetic_order": "ferromagnetic", "kind_of_order_is_decided_in_this_method": false, "net_moment_μB_per_formula_unit": 4.0, "band_gap_with_spin_orbit_eV": 1.23, "dimensions_of_bonding": 3, "is_polar": false, "nearest_neighbours_Å": {"Pu–Br": 2.77, "Sr–Br": 3.07}, "neighbours": {"Sr": "6 Br at 3.07 Å [SrBr₆ octahedron]", "Pu": "6 Br at 2.77 Å [PuBr₆ octahedron]", "Br": "1 Pu at 2.77 Å and 1 Sr at 3.07 Å"}, "lowest_mixture_of_other_formulas": [{"formula": "PuBr3", "space_group": "C2/m", "share_of_atoms": 0.5, "formation_energy_eV_per_atom": -1.983, "structure_is_from": "the Materials Project"}, {"formula": "SrBr2", "space_group": "Pnma", "share_of_atoms": 0.375, "formation_energy_eV_per_atom": -2.42, "structure_is_from": "the Materials Project"}, {"formula": "Br2", "share_of_atoms": 0.125}], "energy_above_that_mixture_meV_per_atom": 23}, "structure": {"cell": {"a": 7.054, "c": 20.289}, "sites": [["Sr", "3a", 0, 0, 0], ["Pu", "3b", 0, 0, 0.5], ["Br", "18f", 0.0062, 0.361, 0.0861]], "relaxed_in": "r²SCAN+U (U = 1 eV on Pu)", "before_relaxation": {"source": "a calculated one from the Alexandria database", "space_group": "R-3", "cell": {"a": 7.215, "c": 20.079}, "sites": [["Sr", "3a", 0, 0, 0], ["Pu", "3b", 0, 0, 0.5], ["Br", "18f", 0.0124, 0.3607, 0.0869]]}}, "notes_on_the_results": {"notes": ["Through its 6 Br, Sr shares corners with 6 Pu. Through its 6 Br, Pu shares corners with 6 Sr.", "The formation energy is relative to fcc Sr (ferromagnetic in r²SCAN, unlike the real metal; the moments lower that metal by about 8 meV per Sr atom), Pu's fitted energy and solid Br₂.", "The magnetic order is undecided, since the lowest states are too close to rank with confidence. The spins lie 7.1 Å or more apart and hardly couple, so they would be paramagnetic at all but the lowest temperatures.", "The gap depends on the order: in r²SCAN+U and on the same k-points, another state, with opposed spins and no net moment, has a gap that is 0.09 eV wider.", "Occupations of the f shells' natural orbitals, out of 1 for each spin, with U = 1 eV on Pu: Pu, majority 0.99 × 4, 0.23 × 2, 0.11 and minority 0.11 × 2, 0.09, 0.03 × 3, 0.00. These 5f orbitals are found without spin–orbit coupling, which would mix them, so the real states are combinations of them.", "The electrons with a U may settle in several states, and this is the lowest that a search found in this cell.", "The band gap is indirect, from Γ to the zone-boundary point k = (0, 0, 1.5). Both edges of the gap belong to the majority spin. The least direct gap within one spin lies at Γ. Here k is in the reciprocal axes of the conventional cell."]}, "run_times": {"relaxation_and_ground_state": ["The learned potential PET-OMat, first guess at the structure, which DFT may not use (8 atoms): 5 s on 4 vCPUs (AMD EPYC).", "r²SCAN+U single point, 7 runs (spin-polarised): from 10 s (8 atoms, 32 k-points, light settings) to 69 s (8 atoms, 50 k-points) on 4 vCPUs, summing to 2.6 min.", "r²SCAN+U single point, 2 runs (16 atoms, 16 k-points, spin-polarised, light settings): 7 to 9 s each on 16 vCPUs (AMD EPYC).", "r²SCAN+U search for the lowest filling of the orbitals, 2 runs (8 atoms, 2×2×2 k-mesh, spin-polarised, light settings): 18 to 23 s each on 4 vCPUs.", "r²SCAN+U relaxation, 4 runs (spin-polarised): from 33 s (8 atoms, 50 k-points, 8 steps) to 3.2 min (16 atoms, 100 k-points, 2 steps) on 16 vCPUs, summing to 5.1 min.", "r²SCAN+U single point with band energies, 2 runs (8 atoms, 200 k-points, spin-polarised): 26 s (bands at 6 k-points) and 29 s (bands at 36 k-points) on 16 vCPUs (Intel Xeon).", "r²SCAN+U single point with band energies (8 atoms, 25 k-points, bands at 12 k-points, spin-polarised): 37 s on 4 vCPUs (Intel Xeon).", "r²SCAN+U+SOC single point with band energies (8 atoms, 25 k-points, bands at 12 k-points): 62 s on 16 vCPUs (Intel Xeon).", "Together these used 2.2 vCPU-hours."]}}